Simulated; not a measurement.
{"formula": "SbAs3", "space_group": "R3m", "property": "Mössbauer parameters", "of": {"nucleus": "121Sb"}, "method": {"name": "r²SCAN+rVV10", "program": "dft", "known_error": "In our tests its isomer shifts missed 16 measured ones by 0.5 mm/s on average, and its quadrupole couplings missed 83 measured ones of various elements, three of them Sb's, by 10% in the median."}, "notes": ["The parameters are for atoms at rest. Velocities are for the γ ray of 37.13 keV. The coupling is eQVzz, for the ground level's tabulated quadrupole moment Q of −543 mb (Stone, IAEA, INDC(NDS)-0833, 2021).", "The isomer shift is against InSb, from the density at the nucleus by a straight line that is fitted to the measured shifts of 16 sites. In our tests that line put InSb itself at +0.47 mm/s, and not at zero. How well it ranks similar crystals hasn't been tested.", "Spin–orbit coupling is left out, which can move the gradients at and beside Sb. In our tests it moved some heavy elements' by next to nothing, and Bi's in Bi₂Se₃ by over half."], "caution": "The crystal's structure or ground state is in some doubt; see the notes after the results.", "structure": {"cell": {"a": 3.912, "c": 21.592}, "sites": [["Sb", "3a", 0, 0, 0], ["As", "3a", 0, 0, 0.2248], ["As", "3a", 0, 0, 0.5017], ["As", "3a", 0, 0, 0.7332]], "relaxed_in": "r²SCAN+rVV10", "starting_structure": "a guess, made by putting other elements into another crystal's structure, and relaxing or resizing it with learned potentials"}, "values": {"sites": {"Sb": {"isomer_shift_mm_per_s": -2.82, "quadrupole_coupling_mm_per_s": 4.03, "Vzz_1e21_V_per_m2": -9.2, "asymmetry": 0, "Vzz_axis": "along c"}}}, "ground_state": {"method": "r²SCAN+rVV10", "program": "dft", "energy_above_hull_meV_per_atom": 24, "magnetic_order": "none"}, "notes_on_the_results": {"notes": ["By Löwdin's projections, Sb's valence shell holds 1.75 s and 2.94 p electrons, of which the p orbital along the axis of Vzz holds 1.06 electrons, and the two across it 0.94 each on average. These counts move charge from anions to cations, so they compare only between sites with like neighbours, and to about 0.03 electron. In our tests an imbalance of under 0.2 electron followed the gradient poorly. In a few test crystals an s electron was worth about −19 mm/s of shift, and a p electron +1.", "The remaining notes are on the crystal's structure and ground state.", "Another structure of this formula, one from Alexandria in space group R-3m, lies 8 meV per atom below the crystal."]}, "run_times": {"this_property": ["r²SCAN+rVV10 single point with electric field gradients, 2 runs (4 atoms): 20 s (4,624 k-points) and 65 s (13,500 k-points) on 16 vCPUs (Intel Xeon).", "r²SCAN+rVV10 single point (4 atoms, 2,704 k-points): 76 s on 4 vCPUs (Intel Xeon).", "Together these used 28 vCPU-minutes."]}}